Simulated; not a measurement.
{"material": "amorphous Ca₀.₈Hf₀.₂O₁.₂ on GaN", "family": "amorphous insulators on GaN and silicon carbide", "design": {"channel": "GaN", "host": "Ca", "guest": "Hf", "share": 0.2, "nitrogen": 0}, "what": "one cell of amorphous Ca₀.₈Hf₀.₂O₁.₂", "formula": "Ca40Hf10O60", "method": "Quenched from the melt with the learned potential PET-MAD, which also gave the vibrations, and relaxed with its cell in r²SCAN (our DFT code). The gap with vibrations is from one snapshot, so its difference from the gap at rest is noisy. A gap is at Γ. It passes over one filled level for every 20 anions, and up to as many empty ones that are spread over fewer than ten atoms. Our DFT code is version 0.2.0, and VASP is version 6.6.1, in our patched build r10. PET-MAD gives forces in two ways, as the gradient of its energy and by a quicker direct prediction, which needn't agree with it. This cell was quenched with the gradient, and the glasses in the method's own check against measurements with the direct forces. The optical permittivity is from r²SCAN in VASP.", "check_against_measurements": {"summary": "Barriers for holes were compared with 18 photoemission values from three groups, mostly of simple oxides on GaN. A change of insulator within one group's values was 0.63 eV off, against 1.03 eV for predicting no change, but among the metal oxides alone it was hardly better than predicting no change. Barriers for electrons failed the same check (1.6 eV off, no better than no change), and oxynitrides, the interface's own dipole and the other properties are unchecked.", "properties": {"barrier for holes": {"bar": "missed, with an error in a change of 0.63 eV, where 0.5 was allowed and predicting no change gives 1.03", "least_change_taken_as_resolved": "0.65 eV"}}, "failed": {"barrier for electrons": "an error in a change of 1.63 eV, against a bar of 0.50 and 1.60 for predicting no change"}}, "known_limit": "Against 12 measured cases on GaN and SiC, ten of this method's conduction edges were within about 0.8 eV, as often high as low. MgO's was about 3 eV too low, and that of an oxide of Al and Ti 1.5 eV too high. So a change in the barrier for electrons between insulators was no better than predicting none.", "caveats": ["By our own rule, a cell is partly crystallised if its cations' strongest Bragg peak is over half a perfect crystal's. Glassy ones have 0.15 to 0.4 of it, and some lie between.", "The hybrid's gaps of these glasses can miss those of real films by about 2 eV either way. Silica's is 9.9 eV against a measured 8.9 (Afanas'ev and Stesmans, 2000), and MgO's barriers on GaN are 2.3 eV for holes and 0.1 for electrons, against a measured 1.2 and 2.8 (Supardan and colleagues, 2019)."], "quench_ps": 14.7, "partly_crystallised": false, "density_g_cm3": 4.299, "optical_permittivity_zz": 3.343, "gap_ev": {"r2scan": 3.662, "hse06": 4.627, "dielectric_dependent_pbe0": 5.785, "dielectric_dependent_pbe0_with_vibrations": 5.652}, "cations": {"Ca": {"anions_around": 5.4, "median_bond_angstrom": 2.351}, "Hf": {"anions_around": 5.6, "median_bond_angstrom": 2.074}}, "largest_force_left_ev_angstrom": 0.03, "structure_from_learned_potential": {"lattice_angstrom": [[11.903, 0.0, 0.0], [0.0, 11.903, 0.0], [0.0, 0.0, 11.903]], "sites_fractional": [["O", 0.9588, 0.2635, 0.2942], ["Ca", 0.5186, 0.7109, 0.0614], ["O", 0.2239, 0.296, 0.0714], ["O", 0.912, 0.6664, 0.8119], ["Ca", 0.3641, 0.1815, 0.2348], ["O", 0.0986, 0.6229, 0.3543], ["Ca", 0.3106, 0.4674, 0.1117], ["O", 0.0846, 0.7755, 0.5307], ["O", 0.2725, 0.918, 0.6429], ["Ca", 0.9868, 0.9279, 0.0853], ["O", 0.3758, 0.7441, 0.2291], ["Ca", 0.8108, 0.2725, 0.9052], ["O", 0.3503, 0.0621, 0.8679], ["Ca", 0.0578, 0.2015, 0.454], ["O", 0.4595, 0.8104, 0.4439], ["O", 0.8234, 0.9421, 0.6901], ["O", 0.5007, 0.4728, 0.742], ["Ca", 0.6804, 0.8899, 0.7932], ["Ca", 0.2287, 0.4606, 0.3731], ["O", 0.3211, 0.6079, 0.4795], ["Hf", 0.8803, 0.165, 0.1674], ["Ca", 0.7044, 0.9604, 0.0657], ["Ca", 0.63, 0.8617, 0.5348], ["Hf", 0.4501, 0.0473, 0.0097], ["Ca", 0.0906, 0.5759, 0.5489], ["O", 0.4431, 0.692, 0.7321], ["O", 0.1928, 0.2194, 0.3113], ["O", 0.4392, 0.0649, 0.3577], ["Ca", 0.8159, 0.3252, 0.4076], ["Ca", 0.0685, 0.6171, 0.1585], ["O", 0.4414, 0.2697, 0.6497], ["O", 0.8424, 0.8931, 0.9366], ["Ca", 0.583, 0.4357, 0.317], ["O", 0.9111, 0.5775, 0.5968], ["O", 0.5073, 0.2212, 0.9858], ["Ca", 0.8306, 0.9763, 0.3813], ["O", 0.7678, 0.149, 0.0409], ["Ca", 0.156, 0.0224, 0.2749], ["O", 0.1878, 0.3811, 0.5493], ["Ca", 0.3308, 0.4757, 0.6315], ["O", 0.9301, 0.4009, 0.8105], ["Ca", 0.992, 0.7786, 0.3669], ["Ca", 0.5929, 0.1626, 0.3814], ["O", 0.714, 0.5413, 0.8615], ["O", 0.956, 0.3107, 0.0694], ["Hf", 0.9343, 0.9791, 0.8198], ["O", 0.4412, 0.8774, 0.0292], ["Ca", 0.2581, 0.2264, 0.6716], ["Ca", 0.9014, 0.7759, 0.6337], ["O", 0.5184, 0.2846, 0.2332], ["O", 0.3039, 0.04, 0.1146], ["O", 0.6681, 0.2507, 0.7439], ["O", 0.897, 0.1384, 0.7982], ["Ca", 0.3981, 0.9796, 0.5152], ["Hf", 0.5979, 0.6255, 0.7545], ["O", 0.4416, 0.5429, 0.9995], ["O", 0.3977, 0.5041, 0.287], ["O", 0.8136, 0.7814, 0.4236], ["O", 0.6912, 0.3718, 0.0533], ["O", 0.6911, 0.0365, 0.4778], ["O", 0.88, 0.635, 0.1222], ["O", 0.5593, 0.0634, 0.1461], ["Hf", 0.8456, 0.5262, 0.7458], ["Ca", 0.488, 0.9122, 0.2511], ["Hf", 0.6226, 0.2279, 0.1148], ["O", 0.7742, 0.491, 0.3209], ["Ca", 0.2672, 0.8426, 0.0747], ["Ca", 0.2237, 0.7648, 0.3533], ["Ca", 0.0092, 0.2573, 0.7044], ["O", 0.5361, 0.9558, 0.675], ["O", 0.6087, 0.7383, 0.886], ["O", 0.8535, 0.9992, 0.1965], ["Hf", 0.1229, 0.9454, 0.5546], ["O", 0.2064, 0.5982, 0.7102], ["O", 0.1631, 0.5713, 0.9844], ["Ca", 0.7499, 0.5944, 0.4944], ["Ca", 0.7786, 0.1212, 0.6304], ["Ca", 0.0981, 0.6927, 0.8376], ["Ca", 0.7473, 0.687, 0.2619], ["O", 0.159, 0.2655, 0.8233], ["O", 0.2319, 0.936, 0.4235], ["O", 0.7407, 0.2179, 0.2566], ["Hf", 0.5901, 0.355, 0.6437], ["O", 0.6442, 0.8024, 0.164], ["O", 0.6937, 0.7223, 0.6552], ["O", 0.2595, 0.7919, 0.8875], ["O", 0.1105, 0.8308, 0.2005], ["O", 0.5824, 0.0033, 0.9079], ["Ca", 0.2047, 0.9528, 0.8078], ["Ca", 0.324, 0.6093, 0.8696], ["Ca", 0.3059, 0.7388, 0.6172], ["Ca", 0.7951, 0.6957, 0.9606], ["O", 0.0138, 0.9916, 0.4233], ["O", 0.1351, 0.4488, 0.2095], ["O", 0.9, 0.2399, 0.5494], ["O", 0.0432, 0.8916, 0.7196], ["O", 0.1252, 0.1098, 0.6098], ["O", 0.6996, 0.4941, 0.6482], ["Ca", 0.5555, 0.4148, 0.9289], ["Ca", 0.0887, 0.398, 0.9342], ["O", 0.625, 0.3315, 0.4804], ["O", 0.0489, 0.1138, 0.1395], ["Ca", 0.8379, 0.4474, 0.1497], ["Ca", 0.4428, 0.8612, 0.8266], ["Ca", 0.1875, 0.142, 0.9738], ["Ca", 0.5159, 0.1253, 0.773], ["Hf", 0.4393, 0.6561, 0.3635], ["Hf", 0.1001, 0.2883, 0.1874], ["O", 0.5966, 0.6198, 0.378], ["O", 0.0675, 0.9907, 0.9295]]}, "structure_after_r2scan": {"lattice_angstrom": [[12.021, -0.229, -0.209], [-0.229, 11.779, 0.157], [-0.209, 0.157, 11.87]], "sites_fractional": [["O", 0.9625, 0.2624, 0.2956], ["Ca", 0.5171, 0.7138, 0.0558], ["O", 0.2238, 0.2996, 0.0778], ["O", 0.9106, 0.6697, 0.8122], ["Ca", 0.3621, 0.1873, 0.2317], ["O", 0.0987, 0.6224, 0.3566], ["Ca", 0.3068, 0.477, 0.1151], ["O", 0.0931, 0.7708, 0.5374], ["O", 0.2793, 0.9163, 0.6502], ["Ca", 0.9822, 0.9255, 0.0869], ["O", 0.3664, 0.7387, 0.2277], ["Ca", 0.8137, 0.2714, 0.8998], ["O", 0.3488, 0.0692, 0.8578], ["Ca", 0.0714, 0.2154, 0.4634], ["O", 0.4538, 0.8109, 0.4401], ["O", 0.823, 0.9441, 0.6903], ["O", 0.499, 0.4699, 0.7387], ["Ca", 0.6799, 0.8921, 0.7934], ["Ca", 0.2219, 0.4644, 0.3744], ["O", 0.3238, 0.601, 0.4825], ["Hf", 0.881, 0.1645, 0.1663], ["Ca", 0.7019, 0.9595, 0.0642], ["Ca", 0.6263, 0.864, 0.5329], ["Hf", 0.4494, 0.0481, 0.0058], ["Ca", 0.082, 0.569, 0.5504], ["O", 0.4421, 0.6936, 0.7339], ["O", 0.1951, 0.2207, 0.314], ["O", 0.4407, 0.0639, 0.3515], ["Ca", 0.8208, 0.3239, 0.4044], ["Ca", 0.0686, 0.6242, 0.1613], ["O", 0.438, 0.2655, 0.6492], ["O", 0.8405, 0.8972, 0.9357], ["Ca", 0.5801, 0.4367, 0.3161], ["O", 0.9059, 0.5804, 0.5985], ["O", 0.5141, 0.2203, 0.9765], ["Ca", 0.8344, 0.9766, 0.3836], ["O", 0.766, 0.1503, 0.0392], ["Ca", 0.1499, 0.0236, 0.2816], ["O", 0.1621, 0.384, 0.5422], ["Ca", 0.3172, 0.4583, 0.6354], ["O", 0.9323, 0.4048, 0.8085], ["Ca", 0.9953, 0.7771, 0.3714], ["Ca", 0.5969, 0.1605, 0.3756], ["O", 0.7136, 0.5399, 0.8598], ["O", 0.9553, 0.313, 0.0686], ["Hf", 0.9368, 0.9796, 0.8184], ["O", 0.4344, 0.8766, 0.026], ["Ca", 0.2744, 0.1913, 0.7137], ["Ca", 0.8973, 0.7796, 0.6314], ["O", 0.5245, 0.2833, 0.226], ["O", 0.3075, 0.043, 0.1072], ["O", 0.6725, 0.2515, 0.7363], ["O", 0.9059, 0.1415, 0.7993], ["Ca", 0.3997, 0.9818, 0.5137], ["Hf", 0.5948, 0.6264, 0.7534], ["O", 0.4409, 0.5415, 0.0008], ["O", 0.3948, 0.4989, 0.2911], ["O", 0.8184, 0.7806, 0.4247], ["O", 0.6944, 0.3762, 0.0522], ["O", 0.6965, 0.0365, 0.4735], ["O", 0.8804, 0.643, 0.1253], ["O", 0.5618, 0.0606, 0.1418], ["Hf", 0.8411, 0.528, 0.7469], ["Ca", 0.4851, 0.911, 0.2487], ["Hf", 0.6272, 0.2286, 0.1123], ["O", 0.7714, 0.493, 0.3196], ["Ca", 0.2626, 0.8397, 0.0725], ["Ca", 0.2271, 0.7681, 0.3562], ["Ca", 0.0199, 0.2687, 0.7017], ["O", 0.5402, 0.9609, 0.6696], ["O", 0.6123, 0.7359, 0.8874], ["O", 0.8546, 0.9958, 0.1971], ["Hf", 0.1279, 0.9443, 0.5586], ["O", 0.2039, 0.5866, 0.7124], ["O", 0.1631, 0.5754, 0.9871], ["Ca", 0.7463, 0.595, 0.4922], ["Ca", 0.7821, 0.1251, 0.6279], ["Ca", 0.0981, 0.6865, 0.8327], ["Ca", 0.7466, 0.6904, 0.2607], ["O", 0.165, 0.2712, 0.8297], ["O", 0.2329, 0.9386, 0.4278], ["O", 0.7455, 0.2156, 0.2539], ["Hf", 0.5867, 0.3552, 0.6386], ["O", 0.6376, 0.8046, 0.1679], ["O", 0.6902, 0.7266, 0.655], ["O", 0.2593, 0.7871, 0.8837], ["O", 0.1106, 0.8325, 0.2032], ["O", 0.5781, 0.9987, 0.9059], ["Ca", 0.2018, 0.9465, 0.8112], ["Ca", 0.323, 0.608, 0.8683], ["Ca", 0.301, 0.7321, 0.6164], ["Ca", 0.7967, 0.6955, 0.9569], ["O", 0.0172, 0.9843, 0.4265], ["O", 0.1323, 0.4532, 0.2069], ["O", 0.9075, 0.2401, 0.5477], ["O", 0.041, 0.8928, 0.718], ["O", 0.1324, 0.1079, 0.6186], ["O", 0.6936, 0.4971, 0.6468], ["Ca", 0.5523, 0.4167, 0.9298], ["Ca", 0.0888, 0.3999, 0.9372], ["O", 0.6264, 0.3282, 0.4786], ["O", 0.0479, 0.1154, 0.1378], ["Ca", 0.84, 0.45, 0.1521], ["Ca", 0.4374, 0.8659, 0.8168], ["Ca", 0.1832, 0.1416, 0.983], ["Ca", 0.5266, 0.125, 0.7717], ["Hf", 0.4367, 0.6526, 0.3644], ["Hf", 0.0999, 0.2898, 0.189], ["O", 0.5941, 0.6226, 0.3763], ["O", 0.0719, 0.9814, 0.9332]]}, "run_times": ["r²SCAN and HSE06 on the channel's crystal in our DFT code (4 atoms): 11 s on 16 vCPUs (Intel Xeon).", "melt and quench of the insulator on the channel with PET-MAD, 10 runs (287 atoms): 629 to 2,311 s each on 16 vCPUs (AMD EPYC, Intel Xeon).", "r²SCAN relaxation of the stack in our DFT code, 10 runs (377 atoms): 457 to 1,131 s each on 16 vCPUs (AMD EPYC, Intel Xeon).", "melt, quench and vibrations of the glass with PET-MAD, on its energy's gradient, 6 runs (110 atoms): 3,279 to 3,488 s each on 4 vCPUs (AMD EPYC).", "r²SCAN relaxation of the glass in our DFT code, 6 runs (110 atoms): 111 to 725 s each on 16 vCPUs (AMD EPYC).", "levels of the glass in our DFT code, once with HSE06 and twice with dielectric-dependent PBE0, 6 runs (110 atoms): 353 to 1,319 s each on 16 vCPUs (AMD EPYC, Intel Xeon)."]}